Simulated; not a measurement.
{"material": "Pnma MoGe₂(101) on Pm-3m FeNi₃(100)", "family": "joints between two conductors", "design": {"substrate": "FeNi3", "film": "MoGe2", "fit": 1}, "method": "One abrupt interface between two stoichiometric slabs in vacuum, at 0 K, with the film strained to the substrate. Indices are on the axes of each space group's standard setting. Each crystal was relaxed beforehand in r²SCAN+rVV10 in VASP. The learned potential PET-MAD ranked its faces and endings, and with D3 chose the arrangement, and but for magnetic metals and some other magnets set the film's thinning and inner displacements and each slab's far face, which DFT holds as they are. r²SCAN+rVV10 in our DFT code (PAW, 480 eV, dipole correction) relaxed up to 6 Å on each side of the interface, and the same atoms of each slab alone, for up to three pairs of endings. The values are those of the pair with the highest work of separation less the cost of its two cuts, which is the potential's less what the bare slabs gain in DFT.", "check_against_measurements": {"summary": "The works were compared with published values for 30 pairs. The 6 pairs of solid elements, whose values rest on estimated surface energies, were 0.27 J/m² off (root mean square), but the 24 of a metal on a carbide, nitride or boride, mostly measured as liquid drops and then raised by 28% (the median by which the solid metals' calculated surface energies exceed their liquids' measured surface tensions), were 1.3 J/m² too high on average, and their differences hardly beat predicting none (1.15 against 1.26 J/m²). The work functions of 41 faces, nearly all of elements, were 0.31 eV off, and 0.11 eV too low on average. Works between other compounds, and the distance, are unchecked. About a fifth of the library was added after this comparison: most of its magnets, ordered alloys and semimetals, every crystal of over 24 atoms, and those with Pr, Nd or a noble gas.", "properties": {"work of separation": {"bar": "missed, with an error in a change of 1.18 J/m², against a bar of 0.45 and 1.44 for predicting no change", "least_change_taken_as_resolved": "1.45 J/m²"}, "contact potential": {"bar": "missed, with an error in a change of 0.41 eV, against a bar of 0.30 and 0.82 for predicting no change", "least_change_taken_as_resolved": "0.45 eV"}}}, "warnings": ["Nothing tests how far the two crystals would react in time, or whether this interface could be grown. Other faces, endings or oxygen contents can give very different values."], "substrate": {"formula": "FeNi3", "space_group": "Pm-3m", "lattice_lengths_A": [3.505, 3.505, 3.505], "face": "(100)", "cells_in_the_ending": 1, "outer_planes_before_relaxing": "FeNi, Ni₂ at 1.8 Å", "on_the_relaxed_bare_face": "each element's outermost atom lies at a depth of 0.0 Å for Fe and 0.1 Å for Ni", "bare_work_function_eV": 4.83}, "film": {"formula": "MoGe2", "space_group": "Pnma", "lattice_lengths_A": [6.334, 3.451, 8.56], "face": "(101)", "cells_in_the_ending": 1, "outer_planes_before_relaxing": "Ge, MoGe at 0.6 Å, MoGe at 1.4 Å, Ge at 2.0 Å", "on_the_relaxed_bare_face": "each element's outermost atom lies at a depth of 0.0 Å for Ge and 0.5 Å for Mo", "note": "The lattice lengths are the unstrained crystal's, and the bare levels the strained film's.", "bare_work_function_eV": 4.69}, "fit": "1 cell of MoGe₂(101) on 3 of FeNi₃(100), with [010] along [010], in 36.8 Å² and 84 atoms; the film is strained by +1.6% and −1.3% in the plane and +0.0% along its normal", "values": {"work_of_separation_J_per_m2": 3.89, "shortest_distance_across_A": 2.34, "contact_potential_eV": -0.14}, "standard_errors": {"work_of_separation_J_per_m2": 0.23, "contact_potential_eV": 0.03, "shortest_distance_across_A": 0.04}, "definitions": {"work_of_separation_J_per_m2": "The energy to part the interface into two relaxed slabs, with the film still strained.", "shortest_distance_across_A": "The shortest distance between an atom of the substrate and one of the film.", "contact_potential_eV": "The film's work function less the substrate's, on the bare faces that join.", "standard_errors": "Rough allowances for tied endings, a field in a slab, charge in r²SCAN's bands or a semimetal's gap on the k-mesh. They aren't statistical, and leave out the method's own error."}, "search": ["the learned potential PET-MAD, with D3's dispersion, relaxed 48 placings of 6 pairs of endings, and has a work of separation of 4.52 J/m² for this one", "FeNi₃ ends, before relaxing and in one cell of its face, in FeNi, Ni₂ at 1.8 Å", "MoGe₂ ends, before relaxing and in one cell of its face, in Ge, MoGe at 0.6 Å, MoGe at 1.4 Å, Ge at 2.0 Å", "the potential has no spin, and was given Cr in place of Fe", "in the search, ferromagnetic FeNi₃ kept its bulk's structure throughout"], "other_endings": ["in the same DFT with MoGe₂ ending in Ge, MoGe at 0.5 Å, MoGe at 1.3 Å, Ge at 1.8 Å, which ranks 0.21 J/m² behind: contact potential −0.05 eV and work of separation 3.68 J/m², with a bare work function of 4.79 eV for MoGe₂ and Ge–Ni nearest across (its joined cell's furthest atom, of Fe, moved 0.20 Å)", "in the same DFT with MoGe₂ ending in MoGe, Ge at 0.6 Å, Ge at 1.3 Å, MoGe at 1.8 Å, which ranks 0.31 J/m² behind: contact potential −0.19 eV and work of separation 3.43 J/m², with a bare work function of 4.64 eV for MoGe₂ and Mo–Fe nearest across (its joined cell's furthest atom, of Ge, moved 0.34 Å)", "another pair of endings ties with the first, in this ranking or in the potential's alone, so its values could have come first"], "bonding": "shortest distance across 2.34 Å (Ge–Fe, the film's atom first); contacts within 1.17 times their covalent radii and 0.7 Å of both atoms' shortest: Ge–Fe 13.6 per nm² at 2.34–2.67 Å, Ge–Ni 16.3 per nm² at 2.42–2.70 Å, Mo–Fe 10.9 per nm² at 2.51–3.09 Å, Mo–Ni 10.9 per nm² at 2.73–3.19 Å", "structure": {"cell_A": [[3.505, 0.0, 0.0], [0.0, 10.514, 0.0], [0.0, 0.0, 43.2]], "symbols": "Ni Ni Fe Ni Ni Ni Fe Ni Ni Ni Fe Ni Ni Ni Fe Ni Ni Ni Fe Ni Ni Ni Fe Ni Ni Ni Fe Ni Ni Ni Fe Ni Ni Ni Fe Ni Ni Ni Fe Ni Ni Ni Fe Ni Ni Ni Fe Ni Ge Ge Mo Mo Ge Ge Ge Mo Ge Ge Mo Ge Ge Ge Mo Mo Ge Ge Ge Mo Ge Ge Mo Ge Ge Ge Mo Mo Ge Ge Ge Mo Ge Ge Mo Ge", "substrate_atoms": 48, "positions_from_the_learned_potential_A": [[0.0, 1.75, 7.55], [1.75, 0.0, 7.55], [0.0, 0.0, 9.31], [1.75, 1.75, 9.31], [0.0, 1.75, 11.06], [1.75, 0.0, 11.06], [0.0, 0.0, 12.81], [1.75, 1.75, 12.81], [0.0, 1.75, 14.56], [1.75, 0.0, 14.56], [0.0, 0.0, 16.31], [1.75, 1.75, 16.31], [0.0, 1.75, 18.07], [1.75, 0.0, 18.07], [0.0, 0.0, 19.82], [1.75, 1.75, 19.82], [0.0, 5.26, 7.55], [1.75, 3.5, 7.55], [0.0, 3.5, 9.31], [1.75, 5.26, 9.31], [0.0, 5.26, 11.06], [1.75, 3.5, 11.06], [0.0, 3.5, 12.81], [1.75, 5.26, 12.81], [0.0, 5.26, 14.56], [1.75, 3.5, 14.56], [0.0, 3.5, 16.31], [1.75, 5.26, 16.31], [0.0, 5.26, 18.07], [1.75, 3.5, 18.07], [0.0, 3.5, 19.82], [1.75, 5.26, 19.82], [0.0, 8.76, 7.55], [1.75, 7.01, 7.55], [0.0, 7.01, 9.31], [1.75, 8.76, 9.31], [0.0, 8.76, 11.06], [1.75, 7.01, 11.06], [0.0, 7.01, 12.81], [1.75, 8.76, 12.81], [0.0, 8.76, 14.56], [1.75, 7.01, 14.56], [0.0, 7.01, 16.31], [1.75, 8.76, 16.31], [0.0, 8.76, 18.07], [1.75, 7.01, 18.07], [0.0, 7.01, 19.82], [1.75, 8.76, 19.82], [1.75, 5.44, 35.65], [1.74, 9.94, 35.3], [3.5, 3.63, 34.96], [1.75, 7.72, 34.23], [3.5, 1.08, 34.41], [3.5, 5.88, 33.85], [1.75, 2.88, 33.2], [1.75, 0.11, 32.6], [3.5, 8.61, 32.55], [1.75, 6.32, 31.87], [3.5, 4.3, 31.76], [3.5, 1.51, 31.22], [1.75, 9.06, 30.55], [1.75, 3.25, 30.15], [3.5, 7.17, 30.06], [1.75, 0.86, 29.25], [3.5, 4.78, 29.16], [3.5, 9.5, 28.77], [1.75, 6.54, 28.11], [1.75, 3.77, 27.51], [3.5, 1.75, 27.45], [1.75, 9.99, 26.78], [3.5, 7.98, 26.71], [3.5, 5.16, 26.05], [1.75, 2.26, 25.47], [1.75, 6.91, 25.05], [3.5, 0.37, 25.02], [1.75, 4.58, 24.05], [3.5, 8.45, 24.13], [3.5, 2.73, 23.73], [1.75, 10.29, 23.16], [1.75, 7.37, 22.42], [3.5, 5.4, 21.93], [1.75, 3.23, 21.67], [3.5, 1.12, 21.75], [3.5, 8.92, 21.45]], "relaxed_positions_A": [[0.0, 1.75, 7.55], [1.75, 0.0, 7.55], [0.0, 0.0, 9.31], [1.75, 1.75, 9.31], [0.0, 1.75, 11.06], [1.75, 0.0, 11.06], [0.0, 0.0, 12.81], [1.75, 1.75, 12.81], [0.0, 1.75, 14.56], [1.75, 0.0, 14.56], [-0.0, -0.01, 16.27], [1.75, 1.79, 16.29], [-0.0, 1.8, 17.99], [1.75, -0.02, 17.94], [-0.0, 0.05, 19.53], [1.75, 1.7, 19.7], [0.0, 5.26, 7.55], [1.75, 3.5, 7.55], [0.0, 3.5, 9.31], [1.75, 5.26, 9.31], [0.0, 5.26, 11.06], [1.75, 3.5, 11.06], [0.0, 3.5, 12.81], [1.75, 5.26, 12.81], [0.0, 5.26, 14.56], [1.75, 3.5, 14.56], [-0.0, 3.54, 16.32], [1.75, 5.25, 16.36], [-0.0, 5.24, 18.2], [1.75, 3.53, 18.11], [-0.0, 3.45, 19.88], [1.75, 5.22, 20.2], [0.0, 8.76, 7.55], [1.75, 7.01, 7.55], [0.0, 7.01, 9.31], [1.75, 8.76, 9.31], [0.0, 8.76, 11.06], [1.75, 7.01, 11.06], [0.0, 7.01, 12.81], [1.75, 8.76, 12.81], [0.0, 8.76, 14.56], [1.75, 7.01, 14.56], [-0.0, 6.96, 16.33], [1.75, 8.7, 16.3], [-0.0, 8.68, 18.01], [1.75, 6.94, 18.14], [-0.0, 6.95, 19.94], [1.75, 8.75, 19.72], [1.76, 5.5, 35.67], [1.74, 10.0, 35.32], [3.5, 3.69, 34.98], [1.75, 7.78, 34.26], [3.5, 1.14, 34.43], [3.51, 5.94, 33.87], [1.75, 2.94, 33.22], [1.75, 0.17, 32.62], [3.5, 8.67, 32.57], [1.75, 6.38, 31.89], [3.5, 4.36, 31.79], [3.5, 1.57, 31.24], [1.75, 9.12, 30.58], [1.75, 3.31, 30.17], [3.5, 7.23, 30.09], [1.75, 0.92, 29.27], [3.5, 4.84, 29.18], [3.5, 9.56, 28.79], [1.75, 6.6, 28.13], [1.75, 3.83, 27.53], [3.5, 1.81, 27.47], [1.75, 10.05, 26.8], [3.5, 8.04, 26.73], [3.5, 5.27, 26.13], [1.75, 2.31, 25.49], [1.75, 7.01, 25.07], [3.5, 0.44, 25.01], [1.75, 4.66, 24.1], [3.5, 8.54, 24.13], [3.5, 2.79, 23.73], [1.75, 10.34, 23.11], [1.75, 7.52, 22.42], [3.5, 5.55, 22.22], [1.75, 3.18, 21.76], [3.5, 1.23, 21.75], [3.5, 9.1, 21.35]], "largest_force_eV_per_A": 0.045}, "run_times": ["structure search with the learned potential PET-MAD and D3 (84 atoms): 178 s on 16 vCPUs (AMD EPYC).", "r²SCAN+rVV10 relaxation of a slab in our DFT code, 7 runs (36 to 84 atoms): 70 to 2,459 s each on 16 vCPUs (Intel Xeon).", "r²SCAN+rVV10 single point of a slab in our DFT code, 3 runs (84 atoms): 510 to 1,326 s each on 60 vCPUs (AMD EPYC, Intel Xeon).", "r²SCAN+rVV10 single point of a slab in our DFT code, 4 runs (36 to 48 atoms): 40 to 108 s each on 16 vCPUs (AMD EPYC, Intel Xeon)."]}